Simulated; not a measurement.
{"formula": "Fe2Rh3", "space_group": "P-3m1", "property": "altermagnetism and spin splitting", "method": {"name": "r²SCAN", "program": "dft", "known_error": "Its classing of a given order agreed with a second analysis for all 137 antiferromagnets in our tests, so it is as sure as the calculated order and structure."}, "notes": ["The remaining notes are on the crystal's structure and ground state.", "r²SCAN puts the magnetic metals Cr, Fe and Co too low in energy beside many of their compounds, so one that has been made can seem unstable, most of all where that element is among its competing phases.", "r²SCAN can give a metal moments that are too large, or that the real one lacks, and can choose the wrong order."], "caution": "The crystal's structure or ground state is in some doubt; see the notes after the results.", "structure": {"cell": {"a": 2.746, "c": 10.374}, "sites": [["Fe", "2d", "1/3", "2/3", 0.1989], ["Rh", "1a", 0, 0, 0], ["Rh", "2d", "1/3", "2/3", 0.6096]], "relaxed_in": "r²SCAN", "starting_structure": "a calculated one from the Alexandria database"}, "values": {"is_altermagnet": false, "largest_spin_moment_within_a_sphere_μB": 3.3}, "ground_state": {"method": "r²SCAN", "program": "dft", "energy_above_hull_meV_per_atom": 126, "magnetic_order": "antiferromagnetic"}, "notes_on_the_results": {"notes": ["In the calculated order, spins are parallel out to 5.88 Å, and opposed in all of the Fe–Fe pairs at 6.45 Å and in all at 7.01 Å. The real crystal's pattern can be another.", "It isn't an altermagnet, since a translation takes one spin's atoms to the other's, which makes the two spins' bands the same at every k-point. None of the orders that were searched is one.", "The remaining notes are on the crystal's structure and ground state.", "The ground state leaves out spin–orbit coupling, which is strong on Rh, and can change or remove the moments, and with them the order and any gap."]}}